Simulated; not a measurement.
{"formula": "Cd5(PO4)3Cl", "space_group": "P6_3/m", "property": "phonon spectrum", "method": {"name": "harmonic phonons by finite displacements in r²SCAN", "program": "Our DFT code for the forces and phonopy 4.13 for the interpolation, with our own scripts for the force constants and sums", "known_error": "In our tests of r²SCAN, 11 of 136 crystals with a measured structure had an imaginary mode, and in 7 crystals whose lowest mode was at 20i to 73i cm⁻¹, VASP's lay within 9 cm⁻¹ of it."}, "notes": ["The force constants are from frozen waves at 4 distinct wavevectors, on a superlattice that is at least 12 Å across.", "The LO–TO splitting is from Born charges and ε∞ found by perturbation theory in our DFT code with r²SCAN.", "The zone's boundary is listed only where a wave doubles the cell.", "The dispersion's lines are in the reciprocal axes of the conventional cell, and run from Γ up to the wave that doubles the primitive cell. A point with * is interpolated, which is least sure for the lowest branches, and can make a real mode imaginary. At ζ = 0 the longitudinal modes have their shift for that direction. A mode with * that lies below the lowest calculated one may be the interpolation's own error. Only the lowest and the highest modes are listed, and … stands for the rest.", "A negative frequency is an imaginary one.", "The remaining notes are on the crystal's structure and ground state.", "The gap in r²SCAN is typically 20 to 30% too narrow, by our tests."], "caution": "Some of these results are doubtful; see the notes after them.", "values": {"has_imaginary_modes": true, "most_imaginary_frequency_cm-1": -14, "most_imaginary_at": "M", "highest_frequency_cm-1": 1128, "optical_frequencies_at_gamma_cm-1": [24, 48, 48, 68, 68, 70, 70, 73, 73, 79, 79, 79, 80, 80, 82, 84, 89, 89, 92, 102, 110, 110, 127, 129, 129, 140, 140, 142, 151, 151, 153, 153, 156, 161, 168, 168, 170, 170, 175, 180, 180, 185, 185, 198, 206, 206, 207, 207, 217, 218, 219, 219, 228, 228, 234, 234, 250, 250, 255, 262, 262, 263, 263, 270, 277, 277, 286, 286, 302, 407, 411, 411, 421, 421, 434, 434, 443, 450, 450, 467, 480, 529, 529, 533, 533, 533, 535, 535, 537, 538, 569, 569, 579, 589, 589, 602, 605, 610, 610, 915, 915, 923, 924, 929, 929, 964, 964, 983, 983, 987, 999, 1000, 1013, 1013, 1024, 1024, 1039, 1041, 1041, 1054, 1054, 1082, 1128], "frequencies_at_zone_boundary_cm-1": {"M": [-14, 39, 42, 52, 54, 60, 63, 64, 65, 67, 73, 75, 80, 82, 84, 88, 89, 90, 91, 95, 97, 98, 100, 105, 106, 114, 116, 129, 132, 133, 138, 143, 144, 145, 156, 161, 163, 164, 164, 168, 172, 175, 182, 183, 185, 189, 196, 199, 207, 210, 210, 214, 217, 222, 227, 232, 235, 236, 241, 246, 262, 263, 264, 268, 273, 274, 276, 279, 283, 289, 295, 297, 406, 407, 409, 420, 422, 428, 436, 447, 449, 457, 467, 474, 528, 529, 533, 534, 535, 536, 536, 536, 537, 569, 573, 576, 589, 599, 601, 609, 612, 612, 915, 917, 920, 925, 929, 936, 964, 971, 978, 991, 1003, 1003, 1004, 1007, 1011, 1027, 1031, 1035, 1041, 1046, 1046, 1085, 1111, 1124], "A": [53, 53, 53, 53, 68, 68, 68, 68, 82, 82, 84, 84, 84, 84, 95, 95, 95, 95, 114, 114, 123, 123, 127, 127, 127, 127, 130, 130, 143, 143, 144, 144, 144, 144, 150, 150, 166, 166, 166, 166, 168, 168, 170, 170, 192, 192, 192, 192, 211, 211, 211, 211, 211, 211, 226, 226, 226, 226, 245, 245, 245, 245, 255, 255, 263, 263, 277, 277, 287, 287, 287, 287, 421, 421, 421, 421, 435, 435, 437, 437, 437, 437, 469, 469, 528, 528, 528, 528, 534, 534, 554, 554, 554, 554, 573, 573, 601, 601, 601, 601, 605, 605, 922, 922, 922, 922, 924, 924, 966, 966, 966, 966, 990, 990, 1025, 1025, 1025, 1025, 1053, 1053, 1053, 1053, 1065, 1065, 1098, 1098], "L": [56, 56, 60, 60, 67, 67, 73, 73, 79, 79, 84, 84, 87, 87, 95, 95, 98, 98, 101, 101, 105, 105, 122, 122, 130, 130, 138, 138, 142, 142, 150, 150, 151, 151, 154, 154, 159, 159, 163, 163, 166, 166, 169, 169, 193, 193, 199, 199, 205, 205, 207, 207, 217, 217, 221, 221, 234, 234, 240, 240, 244, 244, 251, 251, 269, 269, 281, 281, 285, 285, 288, 288, 419, 419, 424, 424, 431, 431, 437, 437, 443, 443, 466, 466, 528, 528, 528, 528, 532, 532, 554, 554, 558, 558, 566, 566, 601, 601, 602, 602, 606, 606, 922, 922, 923, 923, 923, 923, 966, 966, 974, 974, 985, 985, 1029, 1029, 1034, 1034, 1036, 1036, 1052, 1052, 1063, 1063, 1103, 1103]}, "dispersion_cm-1": {"(ζ, 0, 0)": {"ζ = 0": [0, 0, 0, 24, 48, 48, 68, 68, 70, 70, 73, 75, 79, 79, 79, 80, 80, 82, 84, 89, 89, 92, 102, "…", 1041, 1041, 1054, 1082, 1104, 1128], "ζ = 1/4*": [9, 23, 25, 46, 53, 57, 64, 65, 68, 71, 71, 72, 75, 79, 82, "…", 1043, 1051, 1084, 1107, 1126], "ζ = 1/2": [-14, 39, 42, 52, 54, 60, 63, 64, 65, 67, 73, 75, 81, 83, 84, "…", 1046, 1046, 1085, 1111, 1124]}, "(ζ, ζ, 0)": {"ζ = 0": [0, 0, 0, 24, 48, 48, 68, 68, 70, 70, 73, 75, 79, 79, 79, 80, 80, 82, 84, 89, 89, 92, 102, "…", 1041, 1041, 1054, 1082, 1104, 1128], "ζ = 1/3*": [-15, 47, 47, 52, 52, 56, 63, 64, 64, 64, 69, 79, 80, 80, 88, 88, 89, 89, 91, 91, 97, 97, "…", 1034, 1043, 1045, 1045, 1085, 1117, 1117], "ζ = 1/2": [-14, 39, 42, 52, 54, 60, 63, 64, 65, 67, 73, 75, 81, 83, 84, "…", 1046, 1046, 1085, 1111, 1124]}, "(0, 0, ζ)": {"ζ = 0": [0, 0, 0, 36, 48, 48, 68, 68, 70, 70, 73, 73, 79, 79, 79, 80, 80, 82, 84, 89, 89, 92, 102, 110, 110, "…", 1041, 1041, 1054, 1054, 1082, 1085, 1128], "ζ = 1/4*": [29, 29, 59, 59, 61, 61, 69, 69, 74, 74, 75, 80, 82, 84, 84, 86, 92, 92, 96, 96, 96, 110, 112, "…", 1049, 1055, 1055, 1076, 1088, 1117], "ζ = 1/2": [53, 53, 53, 53, 68, 68, 68, 68, 82, 82, 84, 84, 84, 84, 95, 95, 95, 95, 114, 114, 123, 123, 127, 127, 127, 127, 130, 130, 143, 143, 144, 144, 144, 144, 150, 150, 166, 166, 166, 166, 168, 168, 170, 170, "…", 990, 990, 1025, 1025, 1025, 1025, 1053, 1053, 1053, 1053, 1065, 1065, 1098, 1098]}}, "density_of_states": {"bin_width_cm-1": 100, "percent_of_modes": [16, 23, 19, 0, 10, 11, 4, 0, 0, 9, 8, 1], "percent_imaginary": 0.1}, "mean_frequency_cm-1": null, "zero_point_energy_meV_per_atom": null, "vibrational_entropy_J_per_K_mol_atoms": null, "isochoric_heat_capacity_J_per_K_mol_atoms": null}, "structure": {"cell": {"a": 9.753, "c": 6.493}, "sites": [["Cd", "4f", "1/3", "2/3", 0.0049], ["Cd", "6h", 0.2745, 0.024, 0.25], ["P", "6h", 0.4053, 0.3783, 0.25], ["O", "6h", 0.149, 0.6441, 0.25], ["O", "6h", 0.5429, 0.1334, 0.25], ["O", "12i", 0.0765, 0.3459, 0.5597], ["Cl", "2a", 0, 0, 0.25]], "relaxed_in": "r²SCAN", "starting_structure": "a measured one from the Crystallography Open Database"}, "ground_state": {"method": "r²SCAN", "program": "our DFT code", "energy_above_hull_meV_per_atom": 0, "magnetic_order": "none"}, "notes_on_the_results": {"notes": ["There are imaginary modes at 1 of the 4 wavevectors that were calculated. The lowest calculated mode is 14i cm⁻¹ at M. It has 78% of its kinetic energy on Cl and 14% on O, and moves the atoms mostly along c. Cl moves furthest. So the crystal would probably distort at 0 K, unless zero-point motion prevents it. Heat can make such a structure stable, which harmonic phonons can't show.", "The optical frequencies at Γ are without the shift of the longitudinal modes, which takes none above the highest.", "The sums over the modes don't count as values, since they need every mode to be real. With every imaginary mode taken as a real one of the same size, the sums over the zone give a mean frequency of 405 cm⁻¹, a zero-point energy of 75.4 meV per atom, and at 298 K an entropy of 22.1 and a heat capacity of 18.0 J/(K·mol of atoms). The lowest gap in the spectrum runs from 318 to 406 cm⁻¹."]}, "run_times": {"this_property": ["Our DFT code, r²SCAN single point, 109 runs: from 20 s (42 atoms, 72 k-points) to 7.0 min (84 atoms, 36 k-points) on 16 vCPUs, summing to 4.8 h.", "Our DFT code, r²SCAN DFPT permittivity and Born charges with their ground state (42 atoms, 45 k-points, further k-points of its own for the field's response): 53 s on 16 vCPUs (AMD EPYC).", "phonopy, phonon spectrum and thermal properties from given force constants (42 atoms): 12 s on 4 vCPUs (AMD EPYC).", "phonopy, phonon density of states from given force constants (42 atoms): 5 s on 4 vCPUs (AMD EPYC).", "phonopy, phonon dispersion from given force constants (42 atoms): 2 s on 4 vCPUs (AMD EPYC).", "Together these used 77 vCPU-hours."]}}